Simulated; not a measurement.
{"formula": "Cs3MnZr7Cl20", "space_group": "R-3c", "property": "band gap", "method": {"name": "HSE06, without phonons or spin–orbit coupling, but for the values that name the coupling", "program": "dft", "known_error": "In our tests on eight compounds of Cr, Fe, Co or Ni without moments, HSE06's gap was always wider than the measured one, by 0.5 to 2.3 eV, about as much as it lay above plain r²SCAN's."}, "values": {"band_gap_eV": 1.99, "gap_type": "direct", "valence_top_at": "Γ", "conduction_bottom_at": "Γ", "least_direct_gap_eV": 1.99, "band_gap_with_spin_orbit_eV": 1.95}, "structure": {"cell": {"a": 12.791, "c": 35.066}, "sites": [["Cs", "18d", 0.5, 0, 0], ["Mn", "6b", 0, 0, 0], ["Zr", "6a", 0, 0, 0.25], ["Zr", "36f", 0.0032, 0.1547, 0.0399], ["Cl", "12c", 0, 0, 0.1798], ["Cl", "18e", 0.1856, 0, 0.25], ["Cl", "18e", 0.6611, 0, 0.25], ["Cl", "36f", 0.0033, 0.1648, 0.9149], ["Cl", "36f", 0.0044, 0.4973, 0.1667]], "relaxed_in": "r²SCAN+rVV10", "starting_structure": "a calculated one from the Materials Project"}, "ground_state": {"method": "r²SCAN+rVV10", "program": "dft", "energy_above_hull_meV_per_atom": 3, "band_gap_eV": 1.39, "magnetic_order": "none"}, "notes_on_the_results": {"notes": ["The gap with spin–orbit coupling is HSE06's, less the 0.04 eV that the coupling takes from the gap in r²SCAN on this structure."]}, "run_times": {"this_property": ["HSE06 single point with band energies (62 atoms, 4 k-points, bands at 2 k-points): 46 s on 32 vCPUs (AMD EPYC).", "r²SCAN single point, 2 runs (62 atoms): 17 s (9 k-points) and 26 s (3×3×3 k-mesh) on 16 vCPUs (Intel Xeon).", "r²SCAN single point with band energies, 2 runs (62 atoms, 9 k-points): 34 s (bands at 4 k-points) and 54 s (bands at 24 k-points) on 16 vCPUs (Intel Xeon).", "r²SCAN+SOC single point with band energies (62 atoms, 9 k-points, with a search for the band edges over many further k-points): 1.8 min on 16 vCPUs (Intel Xeon).", "Together these used 87 vCPU-minutes.", "Of these, the runs added for a study of the band edges with spin–orbit coupling (methods run: r²SCAN, r²SCAN+SOC) used 63 vCPU-minutes.", "A calculation may also rest on runs that weren't added for it."]}}